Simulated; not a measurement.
{"molecule": "P(tBu)Cl2", "what": "The cross section and rate for the ionisation of (tert-butyl)dichlorophosphine by electrons, with its polarisability, in the gas", "formula": "C4H9Cl2P", "ligands": {"tBu": "tert-butyl"}, "about": "Each species is calculated as one molecule in vacuum, in its lowest form found. Molecules are chosen to fill series, and some have never been made.", "series": ["The ions of M(tBu)Cl2, in the gas", "The ions of PCl2X, in the gas", "The ions of P(tBu)X2, in the gas"], "method": {"structure": "The lowest form found of the neutral, a singlet, from starts that the learned potential OrbMol-v2 proposed. It was relaxed in ωB97X-D3(BJ), in PySCF.", "cross_section": "The binary-encounter-Bethe (BEB) model of Kim and Rudd (Phys. Rev. A 50, 3954), a formula with no fitted constant, on the binding and kinetic energies of Hartree–Fock orbitals from PySCF 2.15.1. Those are in def2-TZVP. The level with the largest share (95%) of the orbital that ωB97X-D3(BJ)'s ion lacks is moved to ωB97M-V's vertical ionisation energy, as is any that lies above that, and the others keep Hartree–Fock's energies, which are often too deep. The rates depend strongly on those levels, so they're rougher than the peak. It's the total over all the ions that a collision gives, but leaves out excitation followed by autoionisation. Orbitals of like energies are listed together. Atoms beyond Ne have that basis uncontracted, and SBKJC core potentials, after Huo and Kim (Chem. Phys. Lett. 319, 576). Ionisation from those cores is left out.", "on_G₀W₀'s_levels": "The same sum, on ωB97X-D3(BJ)'s orbitals in that basis, with their binding energies from PySCF's G₀W₀ (density-fitted, by analytic continuation), and with no level moved. Each estimates a band of the photoelectron spectrum, without spin–orbit coupling, though beyond about 20 eV a real band often breaks up into satellites. Levels that DFT puts deeper than 40 eV only keep DFT's energies, and are marked so. A level's make-up is Löwdin's, in the free atoms' orbitals.", "dipole_and_polarisability": "ωB97M-V without its VV10 term, in PySCF, with all electrons in x2c-TZVPPall and diffuse functions. The polarisability is the electronic part alone, from the dipole in small static fields."}, "checks_against_measurements": ["On 13 measured peak cross sections of main-group molecules (etchants, CO2 and halides of Si, Ga, Ge and Sn), BEB on Hartree–Fock's levels is off by a mean of 1.54 Å² (20.6%), and it misses the limits that were set beforehand (20% in values, 50% in their differences, and 85% of those with the right sign). Its mean signed error is -9.8%, and its largest is 3.71 Å². Its differences between related molecules are 38% off, and 10 of the 11 that are clearly not zero have the right sign. On those 13, BEB on G₀W₀'s levels is off by 22.7%, and misses the limits too. On 7 more (alcohols, oxides of nitrogen and C2H2), which are too few to judge, the two are off by 12.5% and 20.6%, or 16.1% and 19.5% with a rough value for SiMe4.", "The rates, and the cross sections away from the peak, aren't checked.", "On 240 measured photoelectron bands up to 20 eV, of 50 small closed-shell molecules with no metal (matched in order), G₀W₀ is off by a mean of 0.24 eV (1.6%) and at most 1.0 eV, which passes the limit of 3% that was set beforehand. On 58 measured first bands of closed shells, many with heavy atoms, G₀W₀ is off by a mean of 0.15 eV (1.3%) and at most 0.5 eV, which passes the limit of 3% that was set beforehand. Radicals' aren't checked.", "On 16 measured polarisabilities (of hydrides, halides, three metallocenes and OsO4), ωB97M-V is off by a mean of 0.31 Å³ (3.6%), which passes the limit of 6% that was set beforehand, as do its trends. It had no case like this one, so this counts as unchecked."], "vertical_ionisation_energy_eV": {"ωB97M-V": 9.25, "PBE0-D3(BJ)": 9.06, "r²SCAN-D4": 8.91, "B2GP-PLYP-D3(BJ)": 9.19, "CCSD(T)": 9.33}, "Hartree–Fock_orbitals_[binding_eV,kinetic_eV,electrons]": [[9.9, 23.2, 2, "moved to the ionisation energy"], [12.2, 26.7, 4], [12.7, 25.0, 2], [13.3, 32.8, 4], [13.7, 24.5, 2], [14.1, 23.8, 2], [14.5, 28.3, 2], [14.8, 26.1, 2], [15.5, 23.8, 4], [16.9, 25.5, 4], [17.3, 22.2, 2], [19.6, 28.6, 2], [22.7, 23.4, 2], [25.8, 34.7, 4], [29.7, 14.9, 2], [29.9, 29.4, 2], [31.4, 16.7, 2], [305.9, 435.9, 8]], "BEB_cross_section_Å²": {"10 eV": 0.142, "12 eV": 0.533, "15 eV": 2.17, "20 eV": 6.59, "30 eV": 13.1, "50 eV": 18.4, "70 eV": 19.5, "100 eV": 18.8, "200 eV": 14.7, "500 eV": 8.5, "1000 eV": 5.11}, "its_peak": {"eV": 72, "Å²": 19.5}, "BEB_rate_coefficient_for_Maxwellian_electrons_m³_per_s": {"kT = 2 eV": {"value": 3.8e-16, "with_the_methods'_highest_and_lowest_ionisation_energies": [3.7e-16, 4.4e-16]}, "kT = 3 eV": {"value": 3.3e-15, "with_the_methods'_highest_and_lowest_ionisation_energies": [3.3e-15, 3.6e-15]}, "kT = 5 eV": {"value": 2.3e-14, "with_the_methods'_highest_and_lowest_ionisation_energies": [2.3e-14, 2.4e-14]}, "kT = 10 eV": {"value": 1.3e-13, "with_the_methods'_highest_and_lowest_ionisation_energies": [1.3e-13, 1.3e-13]}}, "on_G₀W₀'s_levels": {"G₀W₀_levels_[binding_eV,kinetic_eV,electrons,make-up]": [[9.5, 24.3, 2, "39% P 3p, 32% Cl 3p"], [11.4, 26.9, 4, "74% Cl 3p"], [11.8, 25.4, 2, "89% Cl 3p"], [12.4, 33.4, 4, "66% C 2p, 20% H 1s"], [12.7, 25.0, 2, "54% Cl 3p"], [13.1, 24.4, 2, "50% Cl 3p, 21% C 2p"], [13.6, 28.9, 2, "56% C 2p, 40% H 1s"], [13.9, 27.0, 2, "43% C 2p, 27% H 1s"], [14.4, 23.7, 2, "46% C 2p, 25% H 1s"], [14.7, 23.3, 2, "40% Cl 3p, 27% C 2p"], [15.6, 25.8, 4, "62% C 2p, 23% H 1s"], [16.1, 22.6, 2, "49% C 2p"], [17.8, 30.7, 2, "29% C 2p"], [20.1, 22.3, 2, "24% P 3s, 23% C 2p"], [22.7, 35.4, 4, "48% C 2s, 32% H 1s"], [25.0, 15.1, 2, "87% Cl 3s"], [25.6, 31.1, 2, "50% C 2s, 20% Cl 3s"], [26.7, 15.5, 2, "51% Cl 3s"], [279.9, 435.5, 8, "99% C 1s", "DFT's"]], "BEB_cross_section_Å²": {"10 eV": 0.0953, "12 eV": 0.589, "15 eV": 2.98, "20 eV": 8.17, "30 eV": 15.4, "50 eV": 21.1, "70 eV": 22.0, "100 eV": 21.0, "200 eV": 16.3, "500 eV": 9.31, "1000 eV": 5.59}, "its_peak": {"eV": 70, "Å²": 22.0}, "BEB_rate_coefficient_for_Maxwellian_electrons_m³_per_s": {"kT = 2 eV": 4.6e-16, "kT = 3 eV": 4.1e-15, "kT = 5 eV": 2.9e-14, "kT = 10 eV": 1.5e-13}, "agreement": "Its first level, at 9.46 eV, is 2% above ωB97M-V's vertical ionisation energy. Its peak is 13% above that on Hartree–Fock's levels, and its rate at kT = 3 eV is 25% above theirs."}, "in_ωB97M-V": {"dipole_moment_D": 2.47, "mean_polarisability_Å³": 15.5}, "atoms_in_ωB97X-D3(BJ)_Å": "P 0.000 0.000 0.000; C -2.800 0.376 -0.461; C -1.540 -0.308 -0.988; C -1.708 -1.837 -0.994; C -1.203 0.181 -2.407; H -2.687 1.470 -0.445; H -3.045 0.039 0.557; H -3.652 0.130 -1.116; H -0.789 -2.347 -1.328; H -1.971 -2.218 0.004; H -2.517 -2.114 -1.690; H -2.015 -0.106 -3.095; H -1.097 1.275 -2.442; H -0.270 -0.269 -2.783; Cl -0.640 -0.483 1.893; Cl -0.016 2.052 0.125", "run_times": ["ωB97X-D3(BJ) relaxations of a neutral species, with its vibrations, and its single points in four functionals and with spin–orbit coupling, and its ions at that structure, its Hartree–Fock orbitals and its dipole in small fields, in PySCF (16 atoms): 434 s on 8 vCPUs (Intel Xeon).", "ωB97X-D3(BJ) single points of a neutral and its cation, with the neutral's Hartree–Fock orbitals and G0W0 levels, in PySCF (16 atoms): 129 s on 8 vCPUs (AMD EPYC)."]}